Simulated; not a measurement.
{"formula": "Sc8Co2In", "space_group": "Imm2", "property": "relaxed structure and formation energy", "method": {"name": "r²SCAN", "program": "dft", "known_error": "On magnetic metals in our tests, it missed measured formation enthalpies by 0.08 eV per atom and volumes by 2% on average. Its competing phases and elements may have used any of our builds. Put on one zero, their energies agreed within 0.13 meV per atom in nine of ten, but about one magnetic run in fifty ended in another state."}, "notes": ["A learned potential took the relaxation's first steps, and DFT finished it. No distortion of lower symmetry was looked for, except any that an order of spins or orbitals brings, so the crystal may be unstable against one.", "The hull is built from a list of measured and predicted phases of these elements, in the same method. Most of those were relaxed by a learned potential and then loosely by DFT, which in a few left the potential's cell as it was.", "In our tests the cohesive energies of 22 transition metals missed by 0.4 eV per atom on average, and a compound carries its elements' errors in proportion.", "The states at the Fermi level are averaged over about 0.1 eV.", "A label such as Sc1 counts that element's sites, in the structure's order.", "The formation energy is relative to hcp Sc (ferromagnetic in r²SCAN, unlike the real metal; the moments lower that metal by about 40 meV per Sc atom), ferromagnetic fcc Co (lower in r²SCAN than its usual form) and tetragonal In.", "Our list of phases has no other structure of this formula, so none was compared.", "r²SCAN puts the magnetic metals Cr, Fe and Co too low in energy beside many of their compounds, so one that has been made can seem unstable, most of all where that element is among its competing phases. In our tests, the formation energies of CoSb, Co₂P, Zr₂Co, HfCo₂, FeGe, FeSi and Cr₃Si lay about 0.1 to 0.2 eV per atom above measured ones, but those of Pt's alloys with Cr or Fe (CrPt₃, FePt, FePt₃ and Fe₃Pt) lay about as far below.", "r²SCAN can give a metal moments that are too large, or that the real one lacks, and can choose the wrong order."], "values": {"formation_energy_eV_per_atom": -0.186, "energy_above_hull_meV_per_atom": 60, "cohesive_energy_eV_per_atom": 4.19, "band_gap_eV": 0.0, "states_at_fermi_level_per_eV_per_atom": 0.53, "unenhanced_sommerfeld_coefficient_mJ_per_K2_per_mol_of_atoms": 1.26, "density_g_per_cm3": 4.29, "volume_Å3_per_atom": 20.86, "magnetic_order": "antiferromagnetic", "kind_of_order_is_decided_in_this_method": true, "net_moment_μB_per_formula_unit": 0.0, "dimensions_of_bonding": 3, "is_polar": true, "nearest_neighbours_Å": {"Sc–Co": 2.55, "Sc–In": 2.81}, "neighbours": {"Sc1": "2 In at 2.81 and 3.53 Å and 10 Sc at 2.94 to 3.45 Å", "Sc2": "2 Co at 2.73 Å, 8 Sc (2 at 2.94, 2 at 3.34 and 4 at 3.59 Å) and 2 In at 3.10 Å", "Sc3": "3 Co (1 at 2.77 and 2 at 2.96 Å), 1 In at 2.85 Å and 10 Sc at 2.98 to 3.59 Å", "Sc4": "3 Co (1 at 2.59 and 2 at 2.82 Å) and 8 Sc at 2.98 to 3.46 Å", "Sc5": "1 Co at 2.55 Å, 10 Sc at 3.07 to 3.48 Å and 2 In at 3.12 Å", "Co": "8 Sc at 2.55 to 2.96 Å", "In": "10 Sc (9 at 2.81 to 3.12 and 1 at 3.53 Å)"}, "lowest_mixture_of_other_formulas": [{"formula": "ScCo", "space_group": "Pm-3m", "share_of_atoms": 0.364, "formation_energy_eV_per_atom": -0.295, "structure_is_from": "the Materials Project"}, {"formula": "Sc3In", "space_group": "P6_3/mmc", "share_of_atoms": 0.364, "formation_energy_eV_per_atom": -0.382, "structure_is_from": "the Materials Project"}, {"formula": "Sc", "share_of_atoms": 0.273}], "energy_above_that_mixture_meV_per_atom": 60}, "structure": {"cell": {"a": 4.899, "b": 14.779, "c": 6.338}, "sites": [["Sc", "2a", 0, 0, 0], ["Sc", "2b", 0, 0.5, 0.2422], ["Sc", "4d", 0, 0.1722, 0.6445], ["Sc", "4d", 0, 0.21, 0.1059], ["Sc", "4d", 0, 0.3893, 0.7824], ["Co", "4d", 0, 0.3292, 0.4056], ["In", "2a", 0, 0, 0.443]], "relaxed_in": "r²SCAN", "before_relaxation": {"source": "a calculated one from the Alexandria database", "space_group": "Imm2", "cell": {"a": 4.916, "b": 14.713, "c": 6.309}, "sites": [["Sc", "2a", 0, 0, 0], ["Sc", "2b", 0, 0.5, 0.25], ["Sc", "4d", 0, 0.1731, 0.6481], ["Sc", "4d", 0, 0.2114, 0.1127], ["Sc", "4d", 0, 0.3911, 0.7771], ["Co", "4d", 0, 0.3277, 0.4106], ["In", "2a", 0, 0, 0.4463]]}}, "run_times": {"relaxation_and_ground_state": ["The learned potential PET-OMat, first guess at the structure, which DFT may not use (11 atoms): 7 s on 4 vCPUs (AMD EPYC).", "r²SCAN single point, 3 runs (11 atoms): from 25 s (144 k-points, light settings) to 58 s (144 k-points, spin-polarised, light settings) on 4 vCPUs (Intel Xeon), summing to 2.1 min.", "r²SCAN single point, 13 runs (spin-polarised): from 13 s (11 atoms, 240 k-points, light settings) to 56 s (22 atoms, 216 k-points) on 16 vCPUs (AMD EPYC), summing to 6.5 min.", "r²SCAN relaxation, 2 runs (spin-polarised): 34 s (11 atoms, 200 k-points, 6 steps) and 50 s (22 atoms, 100 k-points, 5 steps) on 16 vCPUs (AMD EPYC).", "r²SCAN single point with band energies (22 atoms, 216 k-points, bands at 120 k-points, spin-polarised): 84 s on 16 vCPUs (AMD EPYC).", "Together these used 2.6 vCPU-hours."]}}